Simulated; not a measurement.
{"formula": "AuGa2", "space_group": "Fm-3m", "property": "the thermal expansion, the Grüneisen parameter, and the volume and bulk modulus when warm", "method": {"name": "quasi-harmonic phonons, starting from the crystal as relaxed in r²SCAN", "program": "The DFT code; the learned potential PET-OMAD; the learned potential PET-MAD; the learned potential PET-OMat", "settings": {"functional": "r2SCAN", "axes": false}, "run_in": "r²SCAN", "by_quantity": ["bulk modulus: r²SCAN, Reuss's bound at 300 K", "Grüneisen parameter, linear thermal expansion: r²SCAN, quasi-harmonic to first order, at 300 K", "heat capacity: r²SCAN, quasi-harmonic to first order, at constant pressure, with the electrons' part, if any, at 300 K", "mean linear thermal expansion: r²SCAN, quasi-harmonic to first order"], "in_general": "Phonons at a few wavevectors are calculated with the crystal pulled and pushed, after relaxing it in the chosen functional. Grüneisen's relation gives the expansion, at the volume of 0 K. Further anharmonicity and magnetic disorder are left out. For 50 simple crystals at 300 K, PBEsol and r²SCAN were typically 5–10% off measurement, and one time in ten a quarter off (Adachi, 2009; Corruccini and Gniewek, 1961; others). The DFT code gives the forces and stresses. Our own scripts take the compliance and the phonons by finite differences, and sum over the modes. Learned potentials, on structures that they relaxed, usually guide the choice of wavevectors and swelling.", "caveats": ["Learned potentials only chose its wavevectors and screened its stability.", "Here the full approximation takes each frequency as a straight line in the strain. In our test on seven cubic crystals, a fifth to a third of its rise over the first-order value came from that simplification.", "This first-order formula was chosen here over the full quasi-harmonic one because it matched measured expansions better, and this crystal may have been among those compared."]}, "structure": {"cell": {"a": 6.099}, "sites": [["Au", "4a", 0, 0, 0], ["Ga", "8c", 0.25, 0.25, 0.25]], "relaxed_in": "r²SCAN", "starting_structure": "a measured one from the Crystallography Open Database"}, "values": {"mean_linear_thermal_expansion_at_300_K_by_r²SCAN_in_10⁻⁶/K": 15.4, "mean_linear_thermal_expansion_from_300_to_1000_K_by_r²SCAN_in_10⁻⁶/K": 15.9, "mean_Grüneisen_parameter_at_300_K_by_r²SCAN": 1.84, "thermal_pressure_coefficient_at_300_K_by_r²SCAN_in_MPa/K": 3.92, "Reuss_bulk_modulus_at_300_K_by_r²SCAN_in_GPa": "80.4 (and 86.7 at 0 K without vibrations)", "heat_capacity_at_constant_pressure_at_300_K_by_r²SCAN_in_J/(K·mol_of_atoms)": 25.0, "volume_at_300_K_with_vibrations_by_r²SCAN_in_Å³_per_atom": "19.19 (and 18.91 without them)", "mean_linear_thermal_expansion_at_300_K_in_the_full_quasi-harmonic_approximation_by_r²SCAN_in_10⁻⁶/K": 17.2, "share_of_the_positive_part_of_the_expansion_at_300_K_that_modes_with_a_negative_Grüneisen_parameter_cancel_by_r²SCAN_in_%": 3}, "notes_on_the_results": {"notes": ["Thermal expansion, quasi-harmonic to first order, in the DFT code with r²SCAN. The phonons are frozen waves at 5 special wavevectors, in supercells of up to 12 atoms, with the crystal pulled and pushed by up to 0.8%. The wavevectors were chosen by the learned potentials PET-OMAD and PET-MAD, which give 15.0 and 13.7 × 10⁻⁶/K for the mean coefficient, on structures that the potentials relaxed and DFT didn't. In our tests such a set typically missed a denser one's mean coefficient by 1%, and one time in ten by 4%.", "At 300 K the mean linear coefficient is 15.4 × 10⁻⁶/K. The mean coefficient is 11.7 at 100 K, 14.7 at 200 K, 15.7 at 400 K, 15.9 at 500 K, 16.0 at 700 K and 16.2 at 1000 K, and averages 15.9 from 300 to 1000 K. By 1300 K its mean length has changed by over 1.7%, beyond which this first-order theory isn't trusted. At face value, and if the crystal stays solid, it gives 16.3 at 1300 K. The modes and the stiffness are kept as at 0 K, so a real crystal's coefficient usually rises further when hot.", "At 300 K the coefficient is the mean Grüneisen parameter, 1.84, times the heat capacity, 2.13 J/(K cm³), over three times the bulk modulus, 84.7 GPa by Reuss's bound, all at the volume that zero-point motion gives at 0 K. The first two multiply to the thermal pressure coefficient, by which the pressure rises at fixed volume: 3.92 MPa/K. The full quasi-harmonic approximation, which lets the crystal soften as it swells, gives 17.2 × 10⁻⁶/K, which is no surer. Here the full approximation takes each frequency as a straight line in the strain. In our test on seven cubic crystals, a fifth to a third of its rise over the first-order value came from that simplification.", "The lowest third of the modes, at 59 cm⁻¹ on average and with 72% of their kinetic energy on Au, have a Grüneisen parameter of 0.87, and add 2.5 × 10⁻⁶/K to the mean coefficient. For the middle third (126 cm⁻¹, 94% on Ga) those are 2.44 and 6.8, and for the highest (167 cm⁻¹, 78% on Ga) 2.24 and 6.1. In our test, a finer set of wavevectors typically moved such a parameter by under 0.1, but by up to 0.4, and a frequency by up to 6%. The electrons add 0.1 × 10⁻⁶/K to the mean coefficient. Modes with a negative Grüneisen parameter cancel 3% of what the rest adds.", "Zero-point motion changes the static crystal's volume by +0.46%, and warming to 300 K by a further +1.03%, which makes 19.19 Å³ per atom. That takes the bulk modulus from the static crystal's 86.7 GPa to 80.4. The heat capacity at 300 K is 24.4 J/(K·mol of atoms) at constant volume, and 25.0 at constant pressure. Of each, 0.2 is the electrons'.", "The calculated modes' frequencies follow, in cm⁻¹ at the volume of 0 K, with each one's Grüneisen parameter under an even pressure in brackets. At q = (1/4, 1/4, 1/4), which stands for 12.5% of the zone: 2 × 23 (−1.25), 68 (1.66), 131 (2.22), 2 × 132 (2.34), 2 × 156 (2.37), 159 (2.25). At q = (1/2, 0, 0), which stands for 12.5% of the zone: 2 × 35 (−0.59), 76 (2.09), 2 × 117 (2.44), 124 (2.26), 158 (2.05), 2 × 165 (2.31). At q = (3/4, 1/4, 1/4), which stands for 37.5% of the zone: 45 (−0.12), 62 (1.46), 88 (1.88), 118 (2.51), 119 (2.45), 138 (2.45), 170 (2.08), 172 (2.30), 173 (2.27). At q = (1/2, 1/2, 0), which stands for 25.0% of the zone: 36 (0.54), 61 (1.15), 82 (1.81), 114 (2.49), 124 (2.57), 150 (2.21), 160 (2.35), 164 (2.33), 173 (2.05). At W, which stands for 12.5% of the zone: 60 (1.02), 2 × 78 (1.62), 110 (2.72), 110 (2.74), 2 × 158 (2.35), 177 (1.95), 181 (2.30). Here q is in the reciprocal axes of the conventional cell.", "In DFT the crystal is stable at the wavevectors that were calculated, near the volume that zero-point motion gives it, and hasn't been tested elsewhere. The electrons are smeared by 0.25 eV, which can hide an instability that comes from states near the Fermi level. The crystal is stable throughout the zone in the learned potentials PET-OMAD, PET-MAD and PET-OMat, on structures that the potentials relaxed and DFT didn't. Left out are defects, melting and other changes of phase, and any anharmonicity beyond the modes' shift with strain."], "on_the_method": {"caveats": ["The wavevectors were chosen by the learned potentials PET-OMAD and PET-MAD, which give 15.0 and 13.7 × 10⁻⁶/K for the mean coefficient, on structures that the potentials relaxed and DFT didn't. In our tests such a set typically missed a denser one's mean coefficient by 1%, and one time in ten by 4%.", "For the middle third (126 cm⁻¹, 94% on Ga) those are 2.44 and 6.8, and for the highest (167 cm⁻¹, 78% on Ga) 2.24 and 6.1. In our test, a finer set of wavevectors typically moved such a parameter by under 0.1, but by up to 0.4, and a frequency by up to 6%."]}}, "run_times": {"this_calculation": ["The learned potential PET-OMAD, relaxation, and quasi-harmonic phonons in supercells (3-atom unit cell): 36 s on 4 vCPUs (AMD EPYC).", "The learned potential PET-MAD, relaxation, and quasi-harmonic phonons in supercells (3-atom unit cell): 37 s on 4 vCPUs (AMD EPYC).", "The learned potential PET-OMat, relaxation, and quasi-harmonic phonons in supercells (3-atom unit cell): 36 s on 4 vCPUs (AMD EPYC).", "r²SCAN single point, 6 runs (3 atoms, 13×13×13 k-mesh): 7 to 8 s each on 4 vCPUs (AMD EPYC), summing to 43 s.", "r²SCAN single point, 18 runs (12 atoms): from 10 s to 43 s (both of those: 120 k-points, 525 eV cutoff) on 16 vCPUs, summing to 5.2 min.", "Together these used 94 vCPU-minutes."]}}